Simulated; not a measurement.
{"formula": "Bi2Te3", "space_group": "R-3m", "property": "the optical frequencies, with the atoms that move in each", "method": {"name": "lattice dynamics at Γ, starting from the crystal as relaxed in HSE06", "program": "our DFT code", "run_in": "HSE06", "as_run": ["Our DFT code calculated the vibrations at Γ by perturbation theory in HSE06, for the relaxed crystal. The force constants come from a coarser k-mesh than usual, and are corrected by the change that r²SCAN shows between the two."], "in_general": "The harmonic frequencies at the zone centre of the primitive cell are calculated in the ground state's own method and magnetic order, for a metal or an insulator. They leave out the longitudinal shift, anharmonicity and the rest of the zone, so they can't show that a crystal is stable. Against 15 or more crystals' measurements, r²SCAN's and HSE06's highest frequency was typically 2 or 3% off, more if soft. Our DFT code gives the force constants, or VASP the forces on displaced atoms, from which our own scripts take them. The scripts impose the crystal's symmetry and the acoustic sum rule, and find the modes."}, "notes": ["Our DFT code calculated the vibrations at Γ by perturbation theory in HSE06, for the relaxed crystal. The force constants come from a coarser k-mesh than usual, and are corrected by the change that r²SCAN shows between the two."], "values": {"lowest_optical_vibration_at_Γ_in_cm⁻¹": 37, "highest_vibration_at_Γ_without_the_longitudinal_shift_in_cm⁻¹": 148}, "structure": {"cell": {"a": 4.387, "c": 32.724}, "sites": [["Bi", "6c", 0, 0, 0.3957], ["Te", "3a", 0, 0, 0], ["Te", "6c", 0, 0, 0.2191]], "relaxed_in": "HSE06", "starting_structure": "a measured one from the Crystallography Open Database"}, "notes_on_the_results": {"notes": ["Optical vibrations at Γ in cm⁻¹, each with the element that has the largest share of its kinetic energy: 37 (×2, 71% Bi), 57 (52% Bi), 62 (×2, 56% Te), 104 (×2, 96% Te), 108 (×2, 71% Te), 113 (97% Te), 141 (55% Te), 148 (52% Te). In a polar crystal these are the transverse frequencies.", "Each element's frequency in cm⁻¹, if one of its atoms moved in every primitive cell, all in step, with the other atoms held, as a root mean square over sites and directions: Bi 76 and Te 94. The root mean square of all the frequencies at Γ, with the three acoustic ones as zero, is 87 cm⁻¹."]}, "run_times": {"this_calculation": ["Our DFT code, HSE06 DFPT Γ-point phonons with their ground state (5 atoms, 100 k-points): 20 min on 32 vCPUs (Intel Xeon).", "Our DFT code, r²SCAN DFPT Γ-point phonons with their ground state, 2 runs (5 atoms): 94 s (144 k-points) and 10 min (100 k-points) on 16 vCPUs (Intel Xeon).", "Together these used 14 vCPU-hours."]}}